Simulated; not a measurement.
{"formula": "Mg3ZnGa", "space_group": "C2/m", "property": "electric field gradients and quadrupole couplings", "method": {"name": "r²SCAN", "program": "dft", "known_error": "In our tests on 74 crystals, 83 quadrupole couplings of various elements lay typically 10% from the measured ones, and within 25% four times in five, though small ones can be far off."}, "notes": ["The gradients are for atoms at rest. Vzz is the tensor's principal value of largest size. A coupling is the size of eQVzz/h, for the isotope's tabulated quadrupole moment Q (Stone, IAEA, INDC(NDS)-0833, 2021). A site's number counts its element's sites in the structure's order."], "caution": "Some of these results are doubtful; see the notes after them.", "values": {"sites": {"Mg1": {"Vzz_1e21_V_per_m2": -0.62, "asymmetry": 0.2, "isotope": "25Mg", "quadrupole_coupling_size_MHz": 2.97, "highest_NQR_line_MHz": 0.885}, "Mg2": {"Vzz_1e21_V_per_m2": 2.14, "asymmetry": 0.23, "isotope": "25Mg", "quadrupole_coupling_size_MHz": 10.3, "highest_NQR_line_MHz": 3.06}, "Mg3": {"Vzz_1e21_V_per_m2": -0.57, "asymmetry": 0.98, "isotope": "25Mg", "quadrupole_coupling_size_MHz": 2.76, "highest_NQR_line_MHz": 0.732}, "Zn": {"Vzz_1e21_V_per_m2": 2.07, "asymmetry": 0.79, "isotope": "67Zn", "quadrupole_coupling_size_MHz": 6.11, "highest_NQR_line_MHz": 1.67}, "Ga": {"Vzz_1e21_V_per_m2": -2.89, "asymmetry": 0.67, "Vzz_axis": "along b", "isotope": "69Ga", "quadrupole_coupling_size_MHz": 12.0, "highest_NQR_line_MHz": 6.41}}}, "structure": {"cell": {"a": 9.673, "b": 4.408, "c": 9.637, "beta": 107.74}, "sites": [["Mg", "4i", 0.0926, 0, 0.401], ["Mg", "4i", 0.2546, 0, 0.7395], ["Mg", "4i", 0.3996, 0, 0.0992], ["Zn", "4i", 0.3889, 0, 0.3953], ["Ga", "4i", 0.1115, 0, 0.1136]], "relaxed_in": "r²SCAN", "starting_structure": "a calculated one from the Alexandria database"}, "ground_state": {"method": "r²SCAN", "program": "dft", "energy_above_hull_meV_per_atom": 58, "magnetic_order": "none"}, "notes_on_the_results": {"notes": ["By Löwdin's projections, Ga's p orbital along the axis of Vzz holds 1.28 electrons, and the two across it 1.13 each on average. These counts move charge from anions to cations, so they compare only between sites with like neighbours, and to about 0.03 electron. In our tests an imbalance of under 0.2 electron followed the gradient poorly.", "At Mg1, Mg2, Mg3 and Zn, a coarser mesh of k-points may change the gradient by up to a quarter, or by 0.04 × 10²¹ V/m² where it is small.", "Where the asymmetry is near 1, Vzz's sign and axis say little."]}, "run_times": {"this_property": ["r²SCAN single point with electric field gradients, 2 runs (10 atoms): 20 s (960 k-points) and 31 s (2,160 k-points) on 16 vCPUs (AMD EPYC).", "r²SCAN single point (10 atoms, 480 k-points): 35 s on 16 vCPUs (AMD EPYC).", "Together these used 23 vCPU-minutes."]}}